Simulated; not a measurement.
{"formula": "Y6Ni2Al", "space_group": "Immm", "property": "relaxed structure and formation energy", "method": {"name": "r²SCAN", "program": "dft", "known_error": "On alloys and other crystals with few anions or none in our tests, it missed measured formation enthalpies by 0.05 eV per atom and volumes by 1.5% on average. Its competing phases and elements may have used any of our builds. Put on one zero, their energies agreed within 0.13 meV per atom in nine of ten, but about one magnetic run in fifty ended in another state."}, "notes": ["A learned potential took the relaxation's first steps, and DFT finished it. No distortion of lower symmetry was looked for, except any that an order of spins or orbitals brings, so the crystal may be unstable against one.", "The hull is built from a list of measured and predicted phases of these elements, in the same method. Most of those were relaxed by a learned potential and then loosely by DFT, which in a few left the potential's cell as it was.", "In our tests the cohesive energies of 22 transition metals missed by 0.4 eV per atom on average, and a compound carries its elements' errors in proportion.", "The states at the Fermi level are averaged over about 0.1 eV.", "A label such as Y1 counts that element's sites, in the structure's order.", "The formation energy is relative to hcp Y (ferromagnetic in r²SCAN, unlike the real metal; the moments lower that metal by about 40 meV per Y atom), ferromagnetic fcc Ni and fcc Al.", "Our list of phases has no other structure of this formula, so none was compared."], "structure": {"cell": {"a": 9.366, "b": 9.66, "c": 9.99}, "sites": [["Y", "8l", 0, 0.3029, 0.2347], ["Y", "8m", 0.1923, 0, 0.1739], ["Y", "8n", 0.2849, 0.3193, 0], ["Ni", "4g", 0, 0.1543, 0], ["Ni", "4i", 0, 0, 0.3819], ["Al", "2b", 0, 0.5, 0.5], ["Al", "2d", 0.5, 0, 0.5]], "relaxed_in": "r²SCAN", "before_relaxation": {"source": "a calculated one from the Alexandria database", "space_group": "Immm", "cell": {"a": 9.343, "b": 9.643, "c": 10.055}, "sites": [["Y", "8l", 0, 0.3042, 0.2368], ["Y", "8m", 0.1929, 0, 0.1746], ["Y", "8n", 0.2841, 0.3185, 0], ["Ni", "4g", 0, 0.1559, 0], ["Ni", "4i", 0, 0, 0.381], ["Al", "2b", 0, 0.5, 0.5], ["Al", "2d", 0.5, 0, 0.5]]}}, "values": {"formation_energy_eV_per_atom": -0.302, "energy_above_hull_meV_per_atom": 0, "cohesive_energy_eV_per_atom": 4.48, "band_gap_eV": 0.0, "states_at_fermi_level_per_eV_per_atom": 0.88, "unenhanced_sommerfeld_coefficient_mJ_per_K2_per_mol_of_atoms": 2.07, "density_g_per_cm3": 4.98, "volume_Å3_per_atom": 25.11, "magnetic_order": "none", "dimensions_of_bonding": 3, "is_polar": false, "nearest_neighbours_Å": {"Ni–Ni": 2.36, "Y–Ni": 2.75, "Y–Al": 3.02}, "neighbours": {"Y1": "2 Ni at 2.75 and 3.27 Å, 2 Al at 3.02 and 3.26 Å and 8 Y at 3.49 to 3.57 Å", "Y2": "3 Ni (1 at 2.75 and 2 at 2.91 Å), 1 Al at 3.37 Å and 10 Y at 3.47 to 3.70 Å", "Y3": "3 Ni (2 at 2.91 and 1 at 3.11 Å), 2 Al at 3.19 and 3.68 Å and 9 Y at 3.49 to 3.70 Å", "Ni1": "8 Y (2 at 2.75, 4 at 2.91 and 2 at 3.11 Å), 1 Ni at 2.98 Å and 1 Al at 3.34 Å", "Ni2": "1 Ni at 2.36 Å and 8 Y (2 at 2.75, 4 at 2.91 and 2 at 3.27 Å)", "Al1": "12 Y (4 at 3.26, 4 at 3.37 and 4 at 3.68 Å) [icosahedron]", "Al2": "8 Y (4 at 3.02 and 4 at 3.19 Å) and 2 Ni at 3.34 Å"}, "lowest_mixture_of_other_formulas": [{"formula": "Y12Ni5Al", "space_group": "Immm", "share_of_atoms": 0.5, "formation_energy_eV_per_atom": -0.283, "structure_is_from": "Alexandria"}, {"formula": "Y4NiAl", "space_group": "F-43m", "share_of_atoms": 0.5, "formation_energy_eV_per_atom": -0.316, "structure_is_by_analogy": true}], "energy_above_that_mixture_meV_per_atom": -2}, "notes_on_the_results": {"notes": ["The relaxed crystal is itself among the listed phases, one from Alexandria.", "No lower state came from starting with parallel or opposed spins. The first, coarse run had moments, which died in the relaxation."]}, "run_times": {"relaxation_and_ground_state": ["The learned potential PET-OMat, first guess at the structure, which DFT may not use (18 atoms): 8 s on 4 vCPUs (AMD EPYC).", "r²SCAN single point, 2 runs (18 atoms): 23 s (96 k-points, light settings) and 47 s (3×3×3 k-mesh, spin-polarised) on 4 vCPUs (AMD EPYC).", "r²SCAN single point, 12 runs (18 atoms): from 16 s to 41 s (both of those: 96 k-points, spin-polarised, light settings) on 16 vCPUs (AMD EPYC), summing to 4.8 min.", "r²SCAN relaxation, 2 runs (18 atoms, 96 k-points, spin-polarised, 6 steps): 55 to 70 s each on 16 vCPUs (AMD EPYC).", "r²SCAN single point with band energies (18 atoms, 96 k-points, bands at 107 k-points): 20 s on 16 vCPUs (AMD EPYC).", "Together these used 2.0 vCPU-hours."]}}